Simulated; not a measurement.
{"material": "Fm-3m Co₂MnSi(211) on Cmcm TiSi₂(010)", "family": "joints between two conductors", "design": {"substrate": "TiSi2 Cmcm", "film": "Co2MnSi", "fit": 1}, "method": "One abrupt interface between two stoichiometric slabs in vacuum, at 0 K, with the film strained to the substrate. Each crystal was relaxed beforehand in r²SCAN+rVV10 in VASP. The learned potential PET-MAD ranked its faces and endings, and with D3 chose the arrangement, and but for a ferromagnet set the film's thinning and inner displacements and each slab's far face, which DFT holds as they are. r²SCAN+rVV10 in our DFT code (PAW, 480 eV, dipole correction) relaxed up to 6 Å on each side of the interface, and the same atoms of each slab alone, for up to three pairs of endings. The values are those of the pair with the highest work of separation less what its two cuts cost in the potential.", "check_against_measurements": {"summary": "The works were compared with published values for 30 pairs. The 6 pairs of solid elements, whose values rest on estimated surface energies, were 0.27 J/m² off (root mean square), but the 24 of a metal on a carbide, nitride or boride, mostly measured as liquid drops and then raised by 28% (the median by which the solid metals' calculated surface energies exceed their liquids' measured surface tensions), were 1.3 J/m² too high on average, and their differences hardly beat predicting none (1.15 against 1.26 J/m²). The work functions of 41 faces, nearly all of elements, were 0.31 eV off, and 0.11 eV too low on average. Works between other compounds, and the distance, are unchecked. About a fifth of the library was added after this comparison: most of its magnets, ordered alloys and semimetals, every crystal of over 24 atoms, and those with Pr, Nd or a noble gas.", "properties": {"work of separation": {"bar": "missed, with an error in a change of 1.18 J/m², against a bar of 0.45 and 1.44 for predicting no change", "least_change_taken_as_resolved": "1.45 J/m²"}, "contact potential": {"bar": "missed, with an error in a change of 0.41 eV, against a bar of 0.30 and 0.82 for predicting no change", "least_change_taken_as_resolved": "0.45 eV"}}}, "known_limit": "Where a line on other endings gives only their values, their warnings weren't printed. Such an ending may have a field, charge in its bands, next to no gap or rearranged atoms, as about half of those in a test of junctions did.", "warnings": ["Nothing tests whether the two crystals would react, or whether this interface could be grown. Other faces, endings or oxygen contents can give very different values."], "caution": "Some of these results are doubtful; see the notes after them.", "substrate": {"formula": "TiSi2", "space_group": "Cmcm", "lattice_lengths_A": [3.522, 13.501, 3.563], "face": "(010)", "cells_in_the_ending": 1, "outer_planes_before_relaxing": "Si, Ti at 0.6 Å, Si₂ at 2.6 Å", "bare_work_function_eV": 4.25}, "film": {"formula": "Co2MnSi", "space_group": "Fm-3m", "lattice_lengths_A": [5.573, 5.573, 5.573], "face": "(211)", "cells_in_the_ending": 1, "outer_planes_before_relaxing": "Co₂MnSi, Co₂MnSi at 1.1 Å, Co₂MnSi at 2.3 Å", "bare_work_function_eV": 4.27}, "fit": "2 cells of Co₂MnSi(211) on 6 of TiSi₂(010), with [01-1] along [10-2], in 75.3 Å² and 160 atoms; the film is strained by +3.5% and −4.3% in the plane and +0.5% along its normal", "values": {"work_of_separation_J_per_m2": 3.5, "shortest_distance_across_A": 2.18, "contact_potential_eV": 0.02}, "standard_errors": {"work_of_separation_J_per_m2": 0.04, "contact_potential_eV": 0.17, "shortest_distance_across_A": 0.02}, "definitions": {"work_of_separation_J_per_m2": "The energy to part the interface into two relaxed slabs, with the film still strained.", "shortest_distance_across_A": "The shortest distance between an atom of the substrate and one of the film.", "contact_potential_eV": "The film's work function less the substrate's, on the bare faces that join.", "standard_errors": "Rough allowances for tied endings, a field in a slab or charge in r²SCAN's bands. They aren't statistical, and leave out the method's own error."}, "search": ["the learned potential PET-MAD, with D3's dispersion, relaxed 30 placings of 3 pairs of endings, and has a work of separation of 3.99 J/m² for this one", "TiSi₂ ends, before relaxing and in one cell of its face, in Si, Ti at 0.6 Å, Si₂ at 2.6 Å", "Co₂MnSi ends, before relaxing and in one cell of its face, in Co₂MnSi, Co₂MnSi at 1.1 Å, Co₂MnSi at 2.3 Å", "the potential has no spin, and was given Ni in place of Co", "in the search, ferromagnetic Co₂MnSi kept its bulk's structure throughout"], "other_endings": ["in the same DFT with TiSi₂ ending in Ti, Si at 0.6 Å, Si at 2.2 Å, Ti at 2.8 Å, which ranks 0.06 J/m² behind: contact potential +0.36 eV and work of separation 3.57 J/m²", "in the same DFT with TiSi₂ ending in Si₂, Ti at 2.0 Å, Si at 2.6 Å, which ranks 0.14 J/m² behind: contact potential −1.02 eV and work of separation 3.46 J/m²", "another pair of endings ties with the first, in this ranking or in the potential's alone, so its values could have come first"], "bonding": "shortest distance across 2.18 Å (Co–Si, the film's atom first); contacts within 1.17 times their covalent radii and 0.7 Å of both atoms' shortest: Co–Si 13.3 per nm² at 2.18–2.56 Å, Si–Si 2.7 per nm² at 2.29–2.47 Å, Mn–Si 8.0 per nm² at 2.32–2.74 Å, Co–Ti 5.3 per nm² at 2.51–2.87 Å, Si–Ti 2.7 per nm² at 2.65–2.90 Å, Mn–Ti 2.7 per nm² at 2.70–2.84 Å", "structure": {"cell_A": [[3.522, 7.127, 0.0], [-7.045, 7.127, 0.0], [0.0, 0.0, 38.4]], "symbols": "Si Ti Si Si Ti Si Si Ti Si Si Ti Si Si Ti Si Si Ti Si Si Ti Si Si Ti Si Si Ti Si Si Ti Si Si Ti Si Si Ti Si Si Ti Si Si Ti Si Si Ti Si Si Ti Si Si Ti Si Si Ti Si Si Ti Si Si Ti Si Si Ti Si Si Ti Si Si Ti Si Si Ti Si Co Co Mn Si Co Co Mn Si Co Co Mn Si Co Co Mn Si Co Co Mn Si Co Co Mn Si Co Co Mn Si Co Co Mn Si Co Co Mn Si Co Co Mn Si Co Co Mn Si Co Co Mn Si Co Co Mn Si Co Co Mn Si Co Co Mn Si Co Co Mn Si Co Co Mn Si Co Co Mn Si Co Co Mn Si Co Co Mn Si Co Co Mn Si Co Co Mn Si", "substrate_atoms": 72, "positions_from_the_learned_potential_A": [[-1.76, 4.45, 6.72], [-3.52, 6.23, 7.31], [-3.52, 4.46, 9.26], [-1.76, 6.24, 9.28], [-1.76, 4.45, 11.28], [-3.52, 6.24, 11.85], [-0.0, 4.45, 13.43], [-1.75, 6.22, 14.02], [-1.77, 4.42, 15.98], [-3.55, 6.22, 15.94], [-3.69, 4.48, 17.94], [-1.76, 6.08, 18.07], [-1.76, 8.02, 6.72], [-3.52, 9.8, 7.31], [-3.52, 8.02, 9.26], [-1.76, 9.8, 9.28], [-1.76, 8.02, 11.28], [-3.52, 9.8, 11.85], [-0.0, 8.02, 13.43], [-1.76, 9.8, 13.99], [-1.76, 8.01, 15.95], [-3.51, 9.8, 16.0], [-3.51, 7.91, 17.87], [-1.95, 9.57, 19.03], [-1.76, 11.58, 6.72], [-3.52, 13.36, 7.31], [-3.52, 11.58, 9.26], [-5.28, 6.24, 9.28], [-1.76, 11.58, 11.28], [-3.52, 13.36, 11.85], [-3.52, 4.45, 13.43], [-5.29, 6.25, 13.98], [-1.76, 11.58, 15.92], [-3.5, 13.41, 16.0], [-3.33, 11.7, 17.91], [-5.32, 6.39, 19.26], [-5.28, 8.02, 6.72], [0.0, 2.67, 7.31], [0.0, 0.89, 9.26], [-5.28, 9.8, 9.28], [-5.28, 8.02, 11.28], [0.0, 2.67, 11.85], [-3.52, 8.02, 13.43], [-5.28, 9.81, 14.02], [-5.29, 8.03, 16.0], [0.03, 2.69, 16.05], [-0.0, 0.95, 18.04], [-4.57, 10.03, 19.16], [1.76, 4.45, 6.72], [0.0, 6.23, 7.31], [0.0, 4.46, 9.26], [1.76, 6.24, 9.28], [1.76, 4.45, 11.28], [0.0, 6.24, 11.85], [-3.52, 11.58, 13.43], [1.76, 6.23, 14.05], [1.8, 4.46, 16.07], [0.01, 6.21, 16.04], [0.08, 4.33, 18.09], [1.83, 6.19, 18.38], [1.76, 8.02, 6.72], [0.0, 9.8, 7.31], [0.0, 8.02, 9.26], [-1.76, 2.67, 9.28], [1.76, 8.02, 11.28], [0.0, 9.8, 11.85], [-0.0, 0.89, 13.43], [-1.76, 2.67, 14.05], [1.76, 8.03, 16.02], [-0.04, 9.79, 16.01], [-0.07, 7.95, 18.0], [-1.9, 2.72, 18.23], [-5.21, 8.44, 31.68], [-0.8, 6.65, 31.68], [-3.01, 7.54, 31.68], [-0.36, 2.2, 31.68], [-0.22, 4.28, 30.54], [-4.62, 6.06, 30.54], [-6.82, 6.95, 30.54], [-2.42, 5.17, 30.54], [-2.27, 7.25, 29.4], [0.37, 1.9, 29.4], [-0.07, 6.36, 29.4], [-4.47, 8.14, 29.4], [-6.09, 6.65, 28.25], [-1.69, 4.87, 28.25], [-3.89, 5.76, 28.25], [0.52, 3.98, 28.25], [0.66, 6.06, 27.11], [-3.74, 7.84, 27.11], [-5.94, 8.73, 27.11], [-1.54, 6.95, 27.11], [-3.15, 5.47, 25.97], [1.25, 3.68, 25.97], [-0.95, 4.58, 25.97], [-5.35, 6.36, 25.97], [-5.21, 8.44, 24.82], [-0.8, 6.65, 24.82], [-3.01, 7.54, 24.82], [1.4, 5.76, 24.82], [-0.22, 4.28, 23.68], [-4.62, 6.06, 23.68], [-6.82, 6.95, 23.68], [-2.42, 5.17, 23.68], [-2.27, 7.25, 22.54], [2.13, 5.47, 22.54], [-0.07, 6.36, 22.54], [-4.47, 8.14, 22.54], [-6.09, 6.65, 21.4], [-1.69, 4.87, 21.4], [-3.89, 5.76, 21.4], [0.52, 3.98, 21.4], [0.66, 6.06, 20.25], [-3.74, 7.84, 20.25], [-5.94, 8.73, 20.25], [-1.54, 6.95, 20.25], [-3.45, 12.0, 31.68], [-2.57, 3.09, 31.68], [-1.25, 11.11, 31.68], [1.4, 5.76, 31.68], [1.54, 7.84, 30.54], [-2.86, 9.62, 30.54], [-5.06, 10.51, 30.54], [-0.66, 8.73, 30.54], [-0.51, 10.81, 29.4], [2.13, 5.47, 29.4], [-1.83, 2.79, 29.4], [-2.71, 11.7, 29.4], [-4.33, 10.22, 28.25], [0.08, 8.44, 28.25], [-2.13, 9.33, 28.25], [2.28, 7.54, 28.25], [-1.1, 2.5, 27.11], [-1.98, 11.41, 27.11], [-4.18, 12.3, 27.11], [-3.3, 3.39, 27.11], [-1.39, 9.03, 25.97], [3.01, 7.25, 25.97], [0.81, 8.14, 25.97], [-3.59, 9.92, 25.97], [-3.45, 12.0, 24.82], [-2.57, 3.09, 24.82], [-1.25, 11.11, 24.82], [-0.36, 2.2, 24.82], [1.54, 7.84, 23.68], [-2.86, 9.62, 23.68], [-5.06, 10.51, 23.68], [-0.66, 8.73, 23.68], [-0.51, 10.81, 22.54], [0.37, 1.9, 22.54], [-1.83, 2.79, 22.54], [-2.71, 11.7, 22.54], [-4.33, 10.22, 21.4], [0.08, 8.44, 21.4], [-2.13, 9.33, 21.4], [2.28, 7.54, 21.4], [-1.1, 2.5, 20.25], [-1.98, 11.41, 20.25], [-4.18, 12.3, 20.25], [-3.3, 3.39, 20.25]], "relaxed_positions_A": [[-1.76, 4.45, 6.72], [-3.52, 6.23, 7.31], [-3.52, 4.46, 9.26], [-1.76, 6.24, 9.28], [-1.76, 4.45, 11.28], [-3.52, 6.24, 11.85], [0.0, 4.45, 13.43], [-1.76, 6.24, 14.02], [-1.74, 4.44, 16.03], [-3.53, 6.22, 16.06], [-3.55, 4.4, 18.04], [-1.7, 6.04, 18.65], [-1.76, 8.02, 6.72], [-3.52, 9.8, 7.31], [-3.52, 8.02, 9.26], [-1.76, 9.8, 9.28], [-1.76, 8.02, 11.28], [-3.52, 9.8, 11.85], [0.0, 8.02, 13.43], [-1.77, 9.8, 13.99], [-1.77, 8.02, 16.02], [-3.52, 9.81, 16.04], [-3.44, 7.95, 18.03], [-1.87, 9.82, 18.92], [-1.76, 11.58, 6.72], [-3.52, 13.36, 7.31], [-3.52, 11.58, 9.26], [-5.28, 6.24, 9.28], [-1.76, 11.58, 11.28], [-3.52, 13.36, 11.85], [-3.52, 4.45, 13.43], [-5.27, 6.24, 13.98], [-1.75, 11.59, 16.0], [-3.52, 13.4, 15.94], [-3.47, 11.77, 17.86], [-5.58, 6.45, 19.3], [-5.28, 8.02, 6.72], [0.0, 2.67, 7.31], [0.0, 0.89, 9.26], [-5.28, 9.8, 9.28], [-5.28, 8.02, 11.28], [0.0, 2.67, 11.85], [-3.52, 8.02, 13.43], [-5.28, 9.79, 13.99], [-5.26, 8.01, 16.05], [0.04, 2.66, 16.03], [-0.07, 0.79, 17.9], [-4.35, 10.12, 19.43], [1.76, 4.45, 6.72], [0.0, 6.23, 7.31], [0.0, 4.46, 9.26], [1.76, 6.24, 9.28], [1.76, 4.45, 11.28], [0.0, 6.24, 11.85], [-3.52, 11.58, 13.43], [1.74, 6.23, 14.0], [1.77, 4.44, 16.02], [-0.01, 6.22, 16.08], [0.07, 4.35, 18.07], [1.59, 6.31, 18.37], [1.76, 8.02, 6.72], [0.0, 9.8, 7.31], [0.0, 8.02, 9.26], [-1.76, 2.67, 9.28], [1.76, 8.02, 11.28], [0.0, 9.8, 11.85], [0.0, 0.89, 13.43], [-1.76, 2.68, 14.01], [1.73, 8.03, 15.98], [-0.03, 9.81, 16.02], [-0.1, 8.12, 18.04], [-1.71, 2.64, 18.11], [-5.78, 8.58, 31.76], [-1.38, 6.79, 31.76], [-3.58, 7.69, 31.76], [-0.94, 2.34, 31.76], [-0.79, 4.42, 30.61], [-5.2, 6.2, 30.61], [-7.4, 7.09, 30.61], [-2.99, 5.31, 30.61], [-2.85, 7.39, 29.47], [-0.21, 2.04, 29.47], [-0.65, 6.5, 29.47], [-5.05, 8.28, 29.47], [-6.66, 6.79, 28.33], [-2.26, 5.01, 28.33], [-4.46, 5.9, 28.33], [-0.06, 4.12, 28.33], [0.09, 6.2, 27.19], [-4.32, 7.98, 27.19], [-6.52, 8.87, 27.19], [-2.11, 7.09, 27.19], [-3.73, 5.61, 26.04], [0.67, 3.83, 26.04], [-1.53, 4.72, 26.04], [-5.93, 6.5, 26.04], [-5.78, 8.59, 24.91], [-1.35, 6.82, 24.89], [-3.56, 7.7, 24.92], [0.84, 5.93, 24.9], [-0.77, 4.46, 23.74], [-5.14, 6.23, 23.75], [-7.36, 7.13, 23.74], [-2.95, 5.34, 23.75], [-2.82, 7.43, 22.66], [1.62, 5.66, 22.59], [-0.59, 6.54, 22.58], [-5.02, 8.32, 22.66], [-6.6, 6.87, 21.43], [-2.13, 5.09, 21.33], [-4.35, 5.95, 21.44], [0.03, 4.22, 21.41], [0.08, 6.28, 20.2], [-4.3, 8.07, 20.39], [-6.51, 9.06, 20.27], [-2.06, 7.34, 20.51], [-4.02, 12.14, 31.76], [-3.14, 3.23, 31.76], [-1.82, 11.25, 31.76], [0.82, 5.9, 31.76], [0.97, 7.98, 30.61], [-3.43, 9.76, 30.61], [-5.64, 10.66, 30.61], [-1.23, 8.87, 30.61], [-1.09, 10.95, 29.47], [1.56, 5.61, 29.47], [-2.41, 2.93, 29.47], [-3.29, 11.84, 29.47], [-4.9, 10.36, 28.33], [-0.5, 8.58, 28.33], [-2.7, 9.47, 28.33], [1.7, 7.69, 28.33], [-1.67, 2.64, 27.19], [-2.55, 11.55, 27.19], [-4.76, 12.44, 27.19], [-3.88, 3.53, 27.19], [-1.97, 9.17, 26.04], [2.44, 7.39, 26.04], [0.23, 8.28, 26.04], [-4.17, 10.06, 26.04], [-4.02, 12.16, 24.9], [-3.11, 3.26, 24.89], [-1.8, 11.27, 24.92], [-0.93, 2.36, 24.89], [0.99, 8.01, 23.74], [-3.39, 9.8, 23.77], [-5.62, 10.7, 23.79], [-1.19, 8.9, 23.76], [-1.07, 10.99, 22.66], [-0.14, 2.11, 22.59], [-2.34, 3.0, 22.61], [-3.23, 11.91, 22.64], [-4.86, 10.41, 21.59], [-0.37, 8.62, 21.39], [-2.62, 9.52, 21.47], [1.76, 7.74, 21.42], [-1.71, 2.74, 20.29], [-2.44, 11.57, 20.32], [-4.69, 12.47, 20.33], [-3.79, 3.61, 20.56]], "largest_force_eV_per_A": 0.045}, "notes_on_the_results": {"warnings": ["The interface has rearranged, moving an atom of Si in TiSi₂ by 1.3 Å. The work includes that, and another search could end elsewhere."]}, "run_times": ["structure search with the learned potential PET-MAD and D3 (160 atoms): 238 s on 16 vCPUs (Intel Xeon).", "r²SCAN+rVV10 relaxation of a slab in our DFT code, 8 runs (72 to 160 atoms): 37 to 3,509 s each on 16 vCPUs (AMD EPYC, Intel Xeon).", "r²SCAN+rVV10 single point of a slab in our DFT code, 3 runs (160 atoms): 466 to 1,118 s each on 60 vCPUs (AMD EPYC).", "r²SCAN+rVV10 single point of a slab in our DFT code, 4 runs (72 to 88 atoms): 34 to 195 s each on 16 vCPUs (AMD EPYC)."]}